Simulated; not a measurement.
{"formula": "CuRhAsO6", "space_group": "P-31c", "property": "relaxed structure and formation energy", "method": {"name": "r²SCAN", "program": "dft", "known_error": "On oxides and halides in our tests, it missed measured formation enthalpies by 0.07 eV per atom and volumes by 1% on average. Its competing phases and elements may have used any of our builds. Put on one zero, their energies agreed within 0.13 meV per atom in nine of ten, but about one magnetic run in fifty ended in another state."}, "notes": ["A learned potential took the relaxation's first steps, and DFT finished it. No distortion of lower symmetry was looked for, except any that an order of spins or orbitals brings, so the crystal may be unstable against one.", "The hull is built from a list of measured and predicted phases of these elements, in the same method. Most of those were relaxed by a learned potential and then loosely by DFT, which in a few left the potential's cell as it was.", "In our tests the cohesive energies of 22 transition metals missed by 0.4 eV per atom on average, and a compound carries its elements' errors in proportion.", "The states at the Fermi level are averaged over about 0.1 eV.", "The formation energy is relative to fcc Cu, fcc Rh, black As (not its usual form) and O₂ molecules.", "Our list of phases has no other structure of this formula, so none was compared.", "r²SCAN binds monovalent Cu in oxides too weakly against divalent Cu and the metal, by about 0.1 eV for each Cu atom in our test against measurement. So it makes Cu₂O unstable against CuO and Cu, though the real one is stable.", "Without a U, r²SCAN can turn an insulating oxide or halide with moments into a metal.", "The calculation leaves out spin–orbit coupling, which is strong on Rh, and can change or remove the moments, and with them the order and any gap.", "r²SCAN can give a metal moments that are too large, or that the real one lacks, and can choose the wrong order."], "caution": "Some of these results are doubtful; see the notes after them.", "values": {"formation_energy_eV_per_atom": -0.897, "energy_above_hull_meV_per_atom": 101, "cohesive_energy_eV_per_atom": 4.15, "band_gap_eV": 0.0, "states_at_fermi_level_per_eV_per_atom": 0.23, "unenhanced_sommerfeld_coefficient_mJ_per_K2_per_mol_of_atoms": 0.53, "density_g_per_cm3": 6.23, "volume_Å3_per_atom": 9.99, "magnetic_order": "ferromagnetic", "kind_of_order_is_decided_in_this_method": true, "net_moment_μB_per_formula_unit": 3.0, "dimensions_of_bonding": 3, "is_polar": false, "nearest_neighbours_Å": {"As–O": 1.84, "Rh–O": 1.95, "Cu–O": 2.06}, "neighbours": {"Cu": "6 O at 2.06 Å [CuO₆ octahedron, angles 87 to 93°]", "Rh": "6 O at 1.95 Å [RhO₆ octahedron, angles 80 to 95°]", "As": "6 O at 1.84 Å [AsO₆ octahedron, angles 86 to 92°]", "O": "1 As at 1.84 Å, 1 Rh at 1.95 Å and 1 Cu at 2.06 Å"}, "shortest_distances_of_other_pairs_Å": {"Cu–Rh": 3.56}, "lowest_mixture_of_other_formulas": [{"formula": "Cu3(AsO4)2", "space_group": "P-1", "share_of_atoms": 0.361, "formation_energy_eV_per_atom": -1.077, "structure_is_from": "the Materials Project"}, {"formula": "RhO2", "space_group": "P4_2/mnm", "share_of_atoms": 0.333, "formation_energy_eV_per_atom": -0.956, "structure_is_from": "the Materials Project"}, {"formula": "CuAs2O6", "space_group": "C2/m", "share_of_atoms": 0.25, "formation_energy_eV_per_atom": -1.157, "structure_is_from": "Alexandria"}, {"formula": "O2", "space_group": "C2/m", "share_of_atoms": 0.056, "formation_energy_eV_per_atom": -0.028, "structure_is_from": "the Materials Project"}], "energy_above_that_mixture_meV_per_atom": 101}, "structure": {"cell": {"a": 4.926, "c": 8.56}, "sites": [["Cu", "2b", 0, 0, 0], ["Rh", "2c", "1/3", "2/3", 0.25], ["As", "2d", "2/3", "1/3", 0.25], ["O", "12i", 0.0177, 0.3601, 0.6312]], "relaxed_in": "r²SCAN", "before_relaxation": {"source": "a calculated one from the Alexandria database", "space_group": "P-31c", "cell": {"a": 5.01, "c": 8.717}, "sites": [["Cu", "2b", 0, 0, 0], ["Rh", "2c", "1/3", "2/3", 0.25], ["As", "2d", "2/3", "1/3", 0.25], ["O", "12i", 0.0152, 0.3627, 0.6305]]}}, "notes_on_the_results": {"notes": ["Through its 6 O, Cu shares corners with 6 Rh and 6 As. Through its 6 O, Rh shares edges with 3 As, and corners with 6 Cu. Through its 6 O, As shares edges with 3 Rh, and corners with 6 Cu.", "The Cu and Rh ions lie on a symmetry axis and, by a rough count from the net moment, may have their d level partly filled, and no run started from a Jahn–Teller distortion that alternates from ion to ion. So r²SCAN could have missed a gap that needs such a distortion, or an order of the orbitals or charges.", "It has no gap, as the valence and conduction bands overlap, by at least 0.52 eV."]}, "run_times": {"relaxation_and_ground_state": ["The learned potential PET-MAD, first guess at the structure, which DFT may not use (18 atoms): 11 s on 4 vCPUs (AMD EPYC).", "r²SCAN single point, 6 runs (18 atoms): from 9 s (196 k-points, light settings) to 53 s (196 k-points, spin-polarised, light settings) on 4 vCPUs (AMD EPYC), summing to 2.1 min.", "r²SCAN single point, 9 runs (spin-polarised): from 9 s (18 atoms, 196 k-points, light settings) to 39 s (18 atoms, 600 k-points) on 16 vCPUs (AMD EPYC), summing to 3.3 min.", "r²SCAN relaxation, 3 runs (18 atoms, 320 k-points, spin-polarised, 6 steps): 20 to 47 s each on 16 vCPUs (AMD EPYC), summing to 88 s.", "r²SCAN single point with band energies, 6 runs (18 atoms, 600 k-points, spin-polarised): from 21 s (bands at 19 k-points) to 42 s (bands at 474 k-points) on 16 vCPUs (AMD EPYC), summing to 2.7 min.", "Together these used 2.1 vCPU-hours."]}}